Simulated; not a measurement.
{"material": "amorphous Lu₂Zr₂O₇ on GaN", "family": "amorphous insulators on GaN and silicon carbide", "design": {"channel": "GaN", "host": "Lu", "guest": "Zr", "share": 0.5, "nitrogen": 0}, "what": "one periodic stack of amorphous Lu₂Zr₂O₇ and GaN(0001), with two interfaces", "formula": "Ga120Lu20Zr20H18N120O79", "method": "Quenched from the melt with the learned potential PET-MAD, and partly relaxed in r²SCAN with the channel's inner planes held. The barriers use this stack's line-up, HSE06 edges for the channel, and dielectric-dependent PBE0 edges for the vibrating glass. The channel is two mirrored halves, whose backs are capped with hydrogen and face each other across a gap.", "check_against_measurements": {"summary": "Barriers for holes were compared with 18 photoemission values from three groups, mostly of simple oxides on GaN. A change of insulator within one group's values was 0.63 eV off, against 1.03 eV for predicting no change, but among the metal oxides alone it was hardly better than predicting no change. Barriers for electrons failed the same check (1.6 eV off, no better than no change), and oxynitrides, the interface's own dipole and the other properties are unchecked.", "properties": {"barrier for holes": {"bar": "missed, with an error in a change of 0.63 eV, where 0.5 was allowed and predicting no change gives 1.03", "least_change_taken_as_resolved": "0.65 eV"}}, "failed": {"barrier for electrons": "an error in a change of 1.63 eV, against a bar of 0.50 and 1.60 for predicting no change"}}, "known_limit": "Against 12 measured cases on GaN and SiC, ten of this method's conduction edges were within about 0.8 eV, as often high as low. MgO's was about 3 eV too low, and that of an oxide of Al and Ti 1.5 eV too high. So a change in the barrier for electrons between insulators was no better than predicting none.", "caveats": ["By our own rule, a cell is partly crystallised if its cations' strongest Bragg peak is over half a perfect crystal's. Glassy ones have 0.15 to 0.4 of it, and some lie between.", "The hybrid's gaps of these glasses can miss those of real films by about 2 eV either way. Silica's is 9.9 eV against a measured 8.9 (Afanas'ev and Stesmans, 2000), and MgO's barriers on GaN are 2.3 eV for holes and 0.1 for electrons, against a measured 1.2 and 2.8 (Supardan and colleagues, 2019)."], "against_photoemission": "This very pair wasn't compared. In the check's ZrO₂ on GaN, the insulator's conduction edge over the channel's valence edge is 0.32 eV below one group's measured value, and the barrier for holes is 0.75 eV above one group's measured value. This design may miss by another amount.", "quench_ps": 14.1, "partly_crystallised": false, "strongest_bragg_peak_of_the_cations": 0.346, "barriers_ev": {"electrons": 1.824, "holes": 0.87}, "r2scan_gap_at_one_k_point_ev": 2.424, "largest_force_left_ev_angstrom": 0.066, "structure_from_learned_potential": {"lattice_angstrom": [[9.567, 5.524, 0.0], [-9.567, 5.524, 0.0], [0.0, 0.0, 47.324]], "sites_fractional": [["Ga", 0.9939, 0.4985, 0.5918], ["Ga", 0.1576, 0.8257, 0.5928], ["Ga", 0.9974, 0.9979, 0.5932], ["Ga", 0.1607, 0.3314, 0.5925], ["Ga", 0.3305, 0.6632, 0.5933], ["Ga", 0.3239, 0.1528, 0.5936], ["Ga", 0.4901, 0.4889, 0.5913], ["Ga", 0.6603, 0.8307, 0.5943], ["Ga", 0.4889, 0.9914, 0.5966], ["Ga", 0.6608, 0.3279, 0.5855], ["Ga", 0.8262, 0.6644, 0.5918], ["Ga", 0.8327, 0.1639, 0.5953], ["N", 0.1626, 0.6619, 0.5789], ["N", 0.3276, 0.9905, 0.5793], ["N", 0.1646, 0.1661, 0.5795], ["N", 0.3275, 0.4955, 0.5788], ["N", 0.4954, 0.8313, 0.5802], ["N", 0.4915, 0.322, 0.5783], ["N", 0.6575, 0.6621, 0.5795], ["N", 0.8283, 0.9966, 0.5802], ["N", 0.6616, 0.1594, 0.5815], ["N", 0.8271, 0.497, 0.5785], ["N", 0.9931, 0.8303, 0.5789], ["N", 0.9922, 0.3298, 0.5794], ["Ga", 0.1671, 0.6668, 0.538], ["Ga", 0.3332, 0.9987, 0.5384], ["Ga", 0.1666, 0.1667, 0.5383], ["Ga", 0.3321, 0.4998, 0.5379], ["Ga", 0.4994, 0.8332, 0.5388], ["Ga", 0.4971, 0.3317, 0.5369], ["Ga", 0.6655, 0.667, 0.5382], ["Ga", 0.8327, 0.9992, 0.5387], ["Ga", 0.666, 0.1628, 0.5382], ["Ga", 0.8344, 0.5013, 0.5368], ["Ga", 0.9999, 0.8338, 0.5379], ["Ga", 0.9989, 0.3325, 0.5382], ["N", 0.0, 0.5, 0.5245], ["N", 0.1667, 0.8333, 0.5245], ["N", 0.0, 0.0, 0.5245], ["N", 0.1667, 0.3333, 0.5245], ["N", 0.3333, 0.6667, 0.5245], ["N", 0.3333, 0.1667, 0.5245], ["N", 0.5, 0.5, 0.5245], ["N", 0.6667, 0.8333, 0.5245], ["N", 0.5, 0.0, 0.5245], ["N", 0.6667, 0.3333, 0.5245], ["N", 0.8333, 0.6667, 0.5245], ["N", 0.8333, 0.1667, 0.5245], ["Ga", 0.0, 0.5, 0.4831], ["Ga", 0.1667, 0.8333, 0.4831], ["Ga", 0.0, 0.0, 0.4831], ["Ga", 0.1667, 0.3333, 0.4831], ["Ga", 0.3333, 0.6667, 0.4831], ["Ga", 0.3333, 0.1667, 0.4831], ["Ga", 0.5, 0.5, 0.4831], ["Ga", 0.6667, 0.8333, 0.4831], ["Ga", 0.5, 0.0, 0.4831], ["Ga", 0.6667, 0.3333, 0.4831], ["Ga", 0.8333, 0.6667, 0.4831], ["Ga", 0.8333, 0.1667, 0.4831], ["N", 0.1667, 0.6667, 0.4696], ["N", 0.3333, 1.0, 0.4696], ["N", 0.1667, 0.1667, 0.4696], ["N", 0.3333, 0.5, 0.4696], ["N", 0.5, 0.8333, 0.4696], ["N", 0.5, 0.3333, 0.4696], ["N", 0.6667, 0.6667, 0.4696], ["N", 0.8333, 1.0, 0.4696], ["N", 0.6667, 0.1667, 0.4696], ["N", 0.8333, 0.5, 0.4696], ["N", 0.0, 0.8333, 0.4696], ["N", 1.0, 0.3333, 0.4696], ["Ga", 0.1667, 0.6667, 0.4282], ["Ga", 0.3333, 1.0, 0.4282], ["Ga", 0.1667, 0.1667, 0.4282], ["Ga", 0.3333, 0.5, 0.4282], ["Ga", 0.5, 0.8333, 0.4282], ["Ga", 0.5, 0.3333, 0.4282], ["Ga", 0.6667, 0.6667, 0.4282], ["Ga", 0.8333, 1.0, 0.4282], ["Ga", 0.6667, 0.1667, 0.4282], ["Ga", 0.8333, 0.5, 0.4282], ["Ga", 0.0, 0.8333, 0.4282], ["Ga", 1.0, 0.3333, 0.4282], ["N", 0.0, 0.5, 0.4147], ["N", 0.1667, 0.8333, 0.4147], ["N", 0.0, 0.0, 0.4147], ["N", 0.1667, 0.3333, 0.4147], ["N", 0.3333, 0.6667, 0.4147], ["N", 0.3333, 0.1667, 0.4147], ["N", 0.5, 0.5, 0.4147], ["N", 0.6667, 0.8333, 0.4147], ["N", 0.5, 0.0, 0.4147], ["N", 0.6667, 0.3333, 0.4147], ["N", 0.8333, 0.6667, 0.4147], ["N", 0.8333, 0.1667, 0.4147], ["Ga", 0.0, 0.5, 0.3734], ["Ga", 0.1667, 0.8333, 0.3734], ["Ga", 0.0, 0.0, 0.3734], ["Ga", 0.1667, 0.3333, 0.3734], ["Ga", 0.3333, 0.6667, 0.3734], ["Ga", 0.3333, 0.1667, 0.3734], ["Ga", 0.5, 0.5, 0.3734], ["Ga", 0.6667, 0.8333, 0.3734], ["Ga", 0.5, 0.0, 0.3734], ["Ga", 0.6667, 0.3333, 0.3734], ["Ga", 0.8333, 0.6667, 0.3734], ["Ga", 0.8333, 0.1667, 0.3734], ["N", 0.1667, 0.6667, 0.3598], ["N", 0.3333, 1.0, 0.3598], ["N", 0.1667, 0.1667, 0.3598], ["N", 0.3333, 0.5, 0.3598], ["N", 0.5, 0.8333, 0.3598], ["N", 0.5, 0.3333, 0.3598], ["N", 0.6667, 0.6667, 0.3598], ["N", 0.8333, 1.0, 0.3598], ["N", 0.6667, 0.1667, 0.3598], ["N", 0.8333, 0.5, 0.3598], ["N", 0.0, 0.8333, 0.3598], ["N", 1.0, 0.3333, 0.3598], ["H", 0.3333, 1.0, 0.3383], ["H", 0.1667, 0.1667, 0.3383], ["H", 0.3333, 0.5, 0.3383], ["H", 0.5, 0.8333, 0.3383], ["H", 0.6667, 0.6667, 0.3383], ["H", 0.6667, 0.1667, 0.3383], ["H", 0.8333, 0.5, 0.3383], ["H", 0.0, 0.8333, 0.3383], ["H", 1.0, 0.3333, 0.3383], ["Ga", 0.001, 0.5072, 0.001], ["Ga", 0.1639, 0.8344, 0.0001], ["Ga", 0.9977, 0.0037, 0.0007], ["Ga", 0.1613, 0.3374, 0.9983], ["Ga", 0.3304, 0.666, 0.0004], ["Ga", 0.3311, 0.1726, 0.9971], ["Ga", 0.4987, 0.5043, 0.9989], ["Ga", 0.6667, 0.8355, 0.9998], ["Ga", 0.4981, 0.0023, 0.0071], ["Ga", 0.665, 0.342, 0.9987], ["Ga", 0.8318, 0.6691, 0.002], ["Ga", 0.8301, 0.169, 0.9987], ["N", 0.1694, 0.673, 0.0146], ["N", 0.331, 0.004, 0.0127], ["N", 0.1641, 0.1709, 0.0129], ["N", 0.3301, 0.4996, 0.0131], ["N", 0.4992, 0.835, 0.0138], ["N", 0.4964, 0.3361, 0.0129], ["N", 0.6646, 0.6702, 0.0142], ["N", 0.8302, 0.0033, 0.0134], ["N", 0.6647, 0.1723, 0.0127], ["N", 0.8324, 0.5028, 0.0143], ["N", 0.9999, 0.8378, 0.014], ["N", 0.9948, 0.3347, 0.0134], ["Ga", 0.1671, 0.6673, 0.0552], ["Ga", 0.331, 0.0009, 0.0551], ["Ga", 0.1667, 0.1679, 0.0541], ["Ga", 0.3328, 0.4989, 0.0544], ["Ga", 0.5, 0.8317, 0.0556], ["Ga", 0.4993, 0.3337, 0.054], ["Ga", 0.666, 0.6666, 0.055], ["Ga", 0.8332, 0.0006, 0.0547], ["Ga", 0.669, 0.1698, 0.0551], ["Ga", 0.8334, 0.5001, 0.0551], ["Ga", 1.0, 0.834, 0.0551], ["Ga", 0.0001, 0.3334, 0.0545], ["N", 0.0, 0.5, 0.0684], ["N", 0.1667, 0.8333, 0.0684], ["N", 0.0, 0.0, 0.0684], ["N", 0.1667, 0.3333, 0.0684], ["N", 0.3333, 0.6667, 0.0684], ["N", 0.3333, 0.1667, 0.0684], ["N", 0.5, 0.5, 0.0684], ["N", 0.6667, 0.8333, 0.0684], ["N", 0.5, 0.0, 0.0684], ["N", 0.6667, 0.3333, 0.0684], ["N", 0.8333, 0.6667, 0.0684], ["N", 0.8333, 0.1667, 0.0684], ["Ga", 0.0, 0.5, 0.1098], ["Ga", 0.1667, 0.8333, 0.1098], ["Ga", 0.0, 0.0, 0.1098], ["Ga", 0.1667, 0.3333, 0.1098], ["Ga", 0.3333, 0.6667, 0.1098], ["Ga", 0.3333, 0.1667, 0.1098], ["Ga", 0.5, 0.5, 0.1098], ["Ga", 0.6667, 0.8333, 0.1098], ["Ga", 0.5, 0.0, 0.1098], ["Ga", 0.6667, 0.3333, 0.1098], ["Ga", 0.8333, 0.6667, 0.1098], ["Ga", 0.8333, 0.1667, 0.1098], ["N", 0.1667, 0.6667, 0.1233], ["N", 0.3333, 1.0, 0.1233], ["N", 0.1667, 0.1667, 0.1233], ["N", 0.3333, 0.5, 0.1233], ["N", 0.5, 0.8333, 0.1233], ["N", 0.5, 0.3333, 0.1233], ["N", 0.6667, 0.6667, 0.1233], ["N", 0.8333, 1.0, 0.1233], ["N", 0.6667, 0.1667, 0.1233], ["N", 0.8333, 0.5, 0.1233], ["N", 0.0, 0.8333, 0.1233], ["N", 1.0, 0.3333, 0.1233], ["Ga", 0.1667, 0.6667, 0.1646], ["Ga", 0.3333, 1.0, 0.1646], ["Ga", 0.1667, 0.1667, 0.1646], ["Ga", 0.3333, 0.5, 0.1646], ["Ga", 0.5, 0.8333, 0.1646], ["Ga", 0.5, 0.3333, 0.1646], ["Ga", 0.6667, 0.6667, 0.1646], ["Ga", 0.8333, 1.0, 0.1646], ["Ga", 0.6667, 0.1667, 0.1646], ["Ga", 0.8333, 0.5, 0.1646], ["Ga", 0.0, 0.8333, 0.1646], ["Ga", 1.0, 0.3333, 0.1646], ["N", 0.0, 0.5, 0.1782], ["N", 0.1667, 0.8333, 0.1782], ["N", 0.0, 0.0, 0.1782], ["N", 0.1667, 0.3333, 0.1782], ["N", 0.3333, 0.6667, 0.1782], ["N", 0.3333, 0.1667, 0.1782], ["N", 0.5, 0.5, 0.1782], ["N", 0.6667, 0.8333, 0.1782], ["N", 0.5, 0.0, 0.1782], ["N", 0.6667, 0.3333, 0.1782], ["N", 0.8333, 0.6667, 0.1782], ["N", 0.8333, 0.1667, 0.1782], ["Ga", 0.0, 0.5, 0.2195], ["Ga", 0.1667, 0.8333, 0.2195], ["Ga", 0.0, 0.0, 0.2195], ["Ga", 0.1667, 0.3333, 0.2195], ["Ga", 0.3333, 0.6667, 0.2195], ["Ga", 0.3333, 0.1667, 0.2195], ["Ga", 0.5, 0.5, 0.2195], ["Ga", 0.6667, 0.8333, 0.2195], ["Ga", 0.5, 0.0, 0.2195], ["Ga", 0.6667, 0.3333, 0.2195], ["Ga", 0.8333, 0.6667, 0.2195], ["Ga", 0.8333, 0.1667, 0.2195], ["N", 0.1667, 0.6667, 0.233], ["N", 0.3333, 1.0, 0.233], ["N", 0.1667, 0.1667, 0.233], ["N", 0.3333, 0.5, 0.233], ["N", 0.5, 0.8333, 0.233], ["N", 0.5, 0.3333, 0.233], ["N", 0.6667, 0.6667, 0.233], ["N", 0.8333, 1.0, 0.233], ["N", 0.6667, 0.1667, 0.233], ["N", 0.8333, 0.5, 0.233], ["N", 0.0, 0.8333, 0.233], ["N", 1.0, 0.3333, 0.233], ["H", 0.3333, 1.0, 0.2546], ["H", 0.1667, 0.1667, 0.2546], ["H", 0.3333, 0.5, 0.2546], ["H", 0.5, 0.8333, 0.2546], ["H", 0.6667, 0.6667, 0.2546], ["H", 0.6667, 0.1667, 0.2546], ["H", 0.8333, 0.5, 0.2546], ["H", 0.0, 0.8333, 0.2546], ["H", 1.0, 0.3333, 0.2546], ["O", 0.5305, 0.5031, 0.7431], ["O", 0.0241, 0.0872, 0.786], ["O", 0.5066, 0.4753, 0.6861], ["Lu", 0.6674, 0.0019, 0.6583], ["O", 0.7189, 0.88, 0.7962], ["O", 0.6644, 0.8764, 0.9041], ["Zr", 0.9653, 0.6932, 0.66], ["Lu", 0.8262, 0.0136, 0.9334], ["O", 0.5607, 0.9557, 0.8407], ["Zr", 0.0162, 0.1576, 0.6574], ["Zr", 0.3896, 0.7866, 0.7391], ["O", 0.6612, 0.8482, 0.9606], ["Lu", 0.1924, 0.6886, 0.9342], ["Lu", 0.8294, 0.3093, 0.7073], ["O", 0.3866, 0.7646, 0.9107], ["O", 0.0498, 0.4047, 0.6907], ["O", 0.8246, 0.7155, 0.7946], ["Lu", 0.9713, 0.3549, 0.9374], ["Zr", 0.7332, 0.0237, 0.764], ["Zr", 0.7347, 0.5223, 0.8203], ["O", 0.3202, 0.1216, 0.6315], ["O", 0.5468, 0.991, 0.7512], ["O", 0.485, 0.7252, 0.7683], ["Lu", 0.9904, 0.7124, 0.7687], ["O", 0.8403, 0.6967, 0.911], ["Lu", 0.4102, 0.4598, 0.8345], ["O", 0.7133, 0.4244, 0.9022], ["O", 0.1082, 0.8999, 0.7942], ["O", 0.4858, 0.9827, 0.6358], ["O", 0.8326, 0.6814, 0.963], ["O", 0.808, 0.6479, 0.6303], ["Zr", 0.5987, 0.2819, 0.8743], ["O", 0.8461, 0.215, 0.746], ["Lu", 0.6944, 0.5196, 0.7111], ["O", 0.0914, 0.6343, 0.8514], ["O", 0.3975, 0.899, 0.7036], ["O", 0.5662, 0.5349, 0.7991], ["O", 0.8862, 0.5278, 0.691], ["O", 0.0641, 0.8716, 0.6805], ["O", 0.9869, 0.5113, 0.631], ["O", 0.135, 0.341, 0.6316], ["O", 0.2366, 0.2101, 0.891], ["O", 0.183, 0.3324, 0.8396], ["O", 0.0427, 0.5227, 0.9087], ["Zr", 0.1982, 0.0115, 0.883], ["Zr", 0.1791, 0.0523, 0.7658], ["Lu", 0.51, 0.9404, 0.8836], ["O", 0.3919, 0.1379, 0.6875], ["O", 0.203, 0.2628, 0.6818], ["O", 0.5222, 0.5423, 0.9606], ["Zr", 0.6713, 0.7024, 0.7667], ["O", 0.5579, 0.4115, 0.8509], ["Lu", 0.1707, 0.1927, 0.9354], ["O", 0.34, 0.2831, 0.8017], ["O", 0.6489, 0.8234, 0.6337], ["O", 0.1369, 0.3355, 0.9594], ["O", 0.3041, 0.5821, 0.8187], ["O", 0.4093, 0.0773, 0.8805], ["O", 0.0339, 0.3924, 0.7936], ["O", 0.7838, 0.7013, 0.6827], ["Lu", 0.9476, 0.6093, 0.8831], ["Zr", 0.143, 0.516, 0.6512], ["O", 0.7497, 0.8817, 0.7398], ["O", 0.8383, 0.1561, 0.6349], ["Zr", 0.9958, 0.8319, 0.9379], ["O", 0.3113, 0.1703, 0.9594], ["O", 0.1924, 0.7328, 0.7475], ["O", 0.6708, 0.3785, 0.9612], ["O", 0.7618, 0.1607, 0.7986], ["Lu", 0.6283, 0.638, 0.651], ["O", 0.8131, 0.6794, 0.7406], ["Zr", 0.0507, 0.1861, 0.8683], ["O", 0.5495, 0.6765, 0.8479], ["Zr", 0.678, 0.5266, 0.9369], ["O", 0.0146, 0.0262, 0.6313], ["O", 0.681, 0.148, 0.8822], ["O", 0.2485, 0.2841, 0.7508], ["Zr", 0.8461, 0.3574, 0.7777], ["O", 0.317, 0.6399, 0.6319], ["O", 0.9845, 0.996, 0.9609], ["Lu", 0.3256, 0.4171, 0.715], ["O", 0.8281, 0.6698, 0.8516], ["O", 0.6619, 0.3634, 0.7858], ["O", 0.7335, 0.3328, 0.8414], ["O", 0.0277, 0.5295, 0.9634], ["O", 0.9584, 0.3073, 0.8552], ["Zr", 0.4806, 0.3404, 0.7707], ["O", 0.2949, 0.5941, 0.7178], ["Lu", 0.905, 0.8803, 0.7083], ["Zr", 0.0975, 0.5861, 0.7138], ["O", 0.0315, 0.9888, 0.9104], ["O", 0.9181, 0.5415, 0.8013], ["O", 0.648, 0.316, 0.7255], ["O", 0.1531, 0.6821, 0.6762], ["O", 0.939, 0.4911, 0.7433], ["Lu", 0.9348, 0.9185, 0.8165], ["O", 0.6599, 0.1287, 0.6918], ["O", 0.5598, 0.5895, 0.9093], ["O", 0.3891, 0.137, 0.7538], ["O", 0.3448, 0.6728, 0.9618], ["O", 0.865, 0.0285, 0.6838], ["Zr", 0.102, 0.4886, 0.8323], ["O", 0.1509, 0.8281, 0.9609], ["O", 0.9856, 0.2011, 0.9093], ["O", 0.1209, 0.8128, 0.904], ["O", 0.1319, 0.8084, 0.6308], ["O", 0.8181, 0.1651, 0.9595], ["O", 0.8677, 0.0373, 0.849], ["Lu", 0.7016, 0.7268, 0.8788], ["Zr", 0.5073, 0.7075, 0.9345], ["Lu", 0.5058, 0.776, 0.8157], ["O", 0.0655, 0.9179, 0.7386], ["Lu", 0.2918, 0.9418, 0.6613], ["O", 0.0935, 0.0181, 0.8507], ["Zr", 0.7622, 0.15, 0.842], ["Lu", 0.3794, 0.2868, 0.6597], ["O", 0.4834, 0.4549, 0.6292], ["Zr", 0.4979, 0.1085, 0.7176], ["Lu", 0.1581, 0.2991, 0.7899]]}, "structure_after_r2scan": {"lattice_angstrom": [[9.567, 5.524, 0.0], [-9.567, 5.524, 0.0], [0.0, 0.0, 47.324]], "sites_fractional": [["Ga", 0.9985, 0.5, 0.5922], ["Ga", 0.1632, 0.8282, 0.593], ["Ga", 0.0019, 0.9996, 0.5934], ["Ga", 0.1654, 0.333, 0.5921], ["Ga", 0.335, 0.6647, 0.5932], ["Ga", 0.3287, 0.1546, 0.5935], ["Ga", 0.496, 0.4914, 0.5914], ["Ga", 0.6652, 0.8327, 0.5944], ["Ga", 0.4948, 0.9937, 0.5965], ["Ga", 0.6644, 0.3296, 0.5859], ["Ga", 0.8323, 0.6661, 0.5919], ["Ga", 0.8381, 0.1661, 0.5952], ["N", 0.1667, 0.6635, 0.5789], ["N", 0.3325, 0.9921, 0.5793], ["N", 0.1686, 0.1672, 0.5793], ["N", 0.3328, 0.4971, 0.5787], ["N", 0.5002, 0.8328, 0.5801], ["N", 0.4954, 0.3238, 0.5782], ["N", 0.6635, 0.6645, 0.5797], ["N", 0.8329, 0.9983, 0.5802], ["N", 0.6665, 0.1616, 0.5813], ["N", 0.8314, 0.4982, 0.5786], ["N", 0.9984, 0.8323, 0.579], ["N", 0.9968, 0.332, 0.5792], ["Ga", 0.1675, 0.667, 0.5382], ["Ga", 0.3337, 0.9987, 0.5385], ["Ga", 0.167, 0.1668, 0.5383], ["Ga", 0.3327, 0.4999, 0.5379], ["Ga", 0.5, 0.8334, 0.5389], ["Ga", 0.4975, 0.3318, 0.5371], ["Ga", 0.6663, 0.6674, 0.5384], ["Ga", 0.8333, 0.9994, 0.5389], ["Ga", 0.6665, 0.1631, 0.5384], ["Ga", 0.8348, 0.5014, 0.5371], ["Ga", 0.0006, 0.8342, 0.5381], ["Ga", 0.9993, 0.3328, 0.5382], ["N", 0.0, 0.5, 0.5245], ["N", 0.1667, 0.8333, 0.5245], ["N", 0.0, 0.0, 0.5245], ["N", 0.1667, 0.3333, 0.5245], ["N", 0.3333, 0.6667, 0.5245], ["N", 0.3333, 0.1667, 0.5245], ["N", 0.5, 0.5, 0.5245], ["N", 0.6667, 0.8333, 0.5245], ["N", 0.5, 0.0, 0.5245], ["N", 0.6667, 0.3333, 0.5245], ["N", 0.8333, 0.6667, 0.5245], ["N", 0.8333, 0.1667, 0.5245], ["Ga", 0.0, 0.5, 0.4831], ["Ga", 0.1667, 0.8333, 0.4831], ["Ga", 0.0, 0.0, 0.4831], ["Ga", 0.1667, 0.3333, 0.4831], ["Ga", 0.3333, 0.6667, 0.4831], ["Ga", 0.3333, 0.1667, 0.4831], ["Ga", 0.5, 0.5, 0.4831], ["Ga", 0.6667, 0.8333, 0.4831], ["Ga", 0.5, 0.0, 0.4831], ["Ga", 0.6667, 0.3333, 0.4831], ["Ga", 0.8333, 0.6667, 0.4831], ["Ga", 0.8333, 0.1667, 0.4831], ["N", 0.1667, 0.6667, 0.4696], ["N", 0.3333, 1.0, 0.4696], ["N", 0.1667, 0.1667, 0.4696], ["N", 0.3333, 0.5, 0.4696], ["N", 0.5, 0.8333, 0.4696], ["N", 0.5, 0.3333, 0.4696], ["N", 0.6667, 0.6667, 0.4696], ["N", 0.8333, 1.0, 0.4696], ["N", 0.6667, 0.1667, 0.4696], ["N", 0.8333, 0.5, 0.4696], ["N", 0.0, 0.8333, 0.4696], ["N", 1.0, 0.3333, 0.4696], ["Ga", 0.1667, 0.6667, 0.4282], ["Ga", 0.3333, 1.0, 0.4282], ["Ga", 0.1667, 0.1667, 0.4282], ["Ga", 0.3333, 0.5, 0.4282], ["Ga", 0.5, 0.8333, 0.4282], ["Ga", 0.5, 0.3333, 0.4282], ["Ga", 0.6667, 0.6667, 0.4282], ["Ga", 0.8333, 1.0, 0.4282], ["Ga", 0.6667, 0.1667, 0.4282], ["Ga", 0.8333, 0.5, 0.4282], ["Ga", 0.0, 0.8333, 0.4282], ["Ga", 1.0, 0.3333, 0.4282], ["N", 0.0, 0.5, 0.4147], ["N", 0.1667, 0.8333, 0.4147], ["N", 0.0, 0.0, 0.4147], ["N", 0.1667, 0.3333, 0.4147], ["N", 0.3333, 0.6667, 0.4147], ["N", 0.3333, 0.1667, 0.4147], ["N", 0.5, 0.5, 0.4147], ["N", 0.6667, 0.8333, 0.4147], ["N", 0.5, 0.0, 0.4147], ["N", 0.6667, 0.3333, 0.4147], ["N", 0.8333, 0.6667, 0.4147], ["N", 0.8333, 0.1667, 0.4147], ["Ga", 0.0, 0.5, 0.3734], ["Ga", 0.1667, 0.8333, 0.3734], ["Ga", 0.0, 0.0, 0.3734], ["Ga", 0.1667, 0.3333, 0.3734], ["Ga", 0.3333, 0.6667, 0.3734], ["Ga", 0.3333, 0.1667, 0.3734], ["Ga", 0.5, 0.5, 0.3734], ["Ga", 0.6667, 0.8333, 0.3734], ["Ga", 0.5, 0.0, 0.3734], ["Ga", 0.6667, 0.3333, 0.3734], ["Ga", 0.8333, 0.6667, 0.3734], ["Ga", 0.8333, 0.1667, 0.3734], ["N", 0.1667, 0.6667, 0.3598], ["N", 0.3333, 1.0, 0.3598], ["N", 0.1667, 0.1667, 0.3598], ["N", 0.3333, 0.5, 0.3598], ["N", 0.5, 0.8333, 0.3598], ["N", 0.5, 0.3333, 0.3598], ["N", 0.6667, 0.6667, 0.3598], ["N", 0.8333, 1.0, 0.3598], ["N", 0.6667, 0.1667, 0.3598], ["N", 0.8333, 0.5, 0.3598], ["N", 0.0, 0.8333, 0.3598], ["N", 1.0, 0.3333, 0.3598], ["H", 0.3333, 1.0, 0.3383], ["H", 0.1667, 0.1667, 0.3383], ["H", 0.3333, 0.5, 0.3383], ["H", 0.5, 0.8333, 0.3383], ["H", 0.6667, 0.6667, 0.3383], ["H", 0.6667, 0.1667, 0.3383], ["H", 0.8333, 0.5, 0.3383], ["H", 0.0, 0.8333, 0.3383], ["H", 1.0, 0.3333, 0.3383], ["Ga", 0.0046, 0.5073, 0.0006], ["Ga", 0.1675, 0.8337, 1.0], ["Ga", 0.0008, 0.0025, 0.0007], ["Ga", 0.1652, 0.3374, 0.9989], ["Ga", 0.3346, 0.6661, 0.0002], ["Ga", 0.335, 0.1707, 0.9983], ["Ga", 0.5026, 0.5041, 0.9982], ["Ga", 0.6692, 0.8353, 0.0001], ["Ga", 0.5007, 0.0024, 0.0069], ["Ga", 0.6681, 0.3417, 0.9982], ["Ga", 0.8344, 0.6691, 0.0014], ["Ga", 0.833, 0.1693, 0.999], ["N", 0.1729, 0.6725, 0.0144], ["N", 0.3332, 0.0022, 0.0134], ["N", 0.1668, 0.1702, 0.0131], ["N", 0.3347, 0.5001, 0.0131], ["N", 0.5025, 0.8356, 0.0139], ["N", 0.5005, 0.3369, 0.0128], ["N", 0.6677, 0.6699, 0.014], ["N", 0.8337, 0.0034, 0.0134], ["N", 0.6674, 0.1724, 0.0127], ["N", 0.8359, 0.5033, 0.014], ["N", 0.0028, 0.8368, 0.0138], ["N", 0.9981, 0.3351, 0.0135], ["Ga", 0.1675, 0.6673, 0.055], ["Ga", 0.3313, 0.0004, 0.0552], ["Ga", 0.1668, 0.1678, 0.0542], ["Ga", 0.3336, 0.4991, 0.0543], ["Ga", 0.5002, 0.8318, 0.0555], ["Ga", 0.5, 0.3342, 0.0539], ["Ga", 0.6663, 0.6664, 0.0548], ["Ga", 0.8336, 0.0006, 0.0546], ["Ga", 0.6691, 0.1699, 0.055], ["Ga", 0.8338, 0.5003, 0.0547], ["Ga", 0.0002, 0.8337, 0.0549], ["Ga", 0.0003, 0.3337, 0.0544], ["N", 0.0, 0.5, 0.0684], ["N", 0.1667, 0.8333, 0.0684], ["N", 0.0, 0.0, 0.0684], ["N", 0.1667, 0.3333, 0.0684], ["N", 0.3333, 0.6667, 0.0684], ["N", 0.3333, 0.1667, 0.0684], ["N", 0.5, 0.5, 0.0684], ["N", 0.6667, 0.8333, 0.0684], ["N", 0.5, 0.0, 0.0684], ["N", 0.6667, 0.3333, 0.0684], ["N", 0.8333, 0.6667, 0.0684], ["N", 0.8333, 0.1667, 0.0684], ["Ga", 0.0, 0.5, 0.1098], ["Ga", 0.1667, 0.8333, 0.1098], ["Ga", 0.0, 0.0, 0.1098], ["Ga", 0.1667, 0.3333, 0.1098], ["Ga", 0.3333, 0.6667, 0.1098], ["Ga", 0.3333, 0.1667, 0.1098], ["Ga", 0.5, 0.5, 0.1098], ["Ga", 0.6667, 0.8333, 0.1098], ["Ga", 0.5, 0.0, 0.1098], ["Ga", 0.6667, 0.3333, 0.1098], ["Ga", 0.8333, 0.6667, 0.1098], ["Ga", 0.8333, 0.1667, 0.1098], ["N", 0.1667, 0.6667, 0.1233], ["N", 0.3333, 1.0, 0.1233], ["N", 0.1667, 0.1667, 0.1233], ["N", 0.3333, 0.5, 0.1233], ["N", 0.5, 0.8333, 0.1233], ["N", 0.5, 0.3333, 0.1233], ["N", 0.6667, 0.6667, 0.1233], ["N", 0.8333, 1.0, 0.1233], ["N", 0.6667, 0.1667, 0.1233], ["N", 0.8333, 0.5, 0.1233], ["N", 0.0, 0.8333, 0.1233], ["N", 1.0, 0.3333, 0.1233], ["Ga", 0.1667, 0.6667, 0.1646], ["Ga", 0.3333, 1.0, 0.1646], ["Ga", 0.1667, 0.1667, 0.1646], ["Ga", 0.3333, 0.5, 0.1646], ["Ga", 0.5, 0.8333, 0.1646], ["Ga", 0.5, 0.3333, 0.1646], ["Ga", 0.6667, 0.6667, 0.1646], ["Ga", 0.8333, 1.0, 0.1646], ["Ga", 0.6667, 0.1667, 0.1646], ["Ga", 0.8333, 0.5, 0.1646], ["Ga", 0.0, 0.8333, 0.1646], ["Ga", 1.0, 0.3333, 0.1646], ["N", 0.0, 0.5, 0.1782], ["N", 0.1667, 0.8333, 0.1782], ["N", 0.0, 0.0, 0.1782], ["N", 0.1667, 0.3333, 0.1782], ["N", 0.3333, 0.6667, 0.1782], ["N", 0.3333, 0.1667, 0.1782], ["N", 0.5, 0.5, 0.1782], ["N", 0.6667, 0.8333, 0.1782], ["N", 0.5, 0.0, 0.1782], ["N", 0.6667, 0.3333, 0.1782], ["N", 0.8333, 0.6667, 0.1782], ["N", 0.8333, 0.1667, 0.1782], ["Ga", 0.0, 0.5, 0.2195], ["Ga", 0.1667, 0.8333, 0.2195], ["Ga", 0.0, 0.0, 0.2195], ["Ga", 0.1667, 0.3333, 0.2195], ["Ga", 0.3333, 0.6667, 0.2195], ["Ga", 0.3333, 0.1667, 0.2195], ["Ga", 0.5, 0.5, 0.2195], ["Ga", 0.6667, 0.8333, 0.2195], ["Ga", 0.5, 0.0, 0.2195], ["Ga", 0.6667, 0.3333, 0.2195], ["Ga", 0.8333, 0.6667, 0.2195], ["Ga", 0.8333, 0.1667, 0.2195], ["N", 0.1667, 0.6667, 0.233], ["N", 0.3333, 1.0, 0.233], ["N", 0.1667, 0.1667, 0.233], ["N", 0.3333, 0.5, 0.233], ["N", 0.5, 0.8333, 0.233], ["N", 0.5, 0.3333, 0.233], ["N", 0.6667, 0.6667, 0.233], ["N", 0.8333, 1.0, 0.233], ["N", 0.6667, 0.1667, 0.233], ["N", 0.8333, 0.5, 0.233], ["N", 0.0, 0.8333, 0.233], ["N", 1.0, 0.3333, 0.233], ["H", 0.3333, 1.0, 0.2546], ["H", 0.1667, 0.1667, 0.2546], ["H", 0.3333, 0.5, 0.2546], ["H", 0.5, 0.8333, 0.2546], ["H", 0.6667, 0.6667, 0.2546], ["H", 0.6667, 0.1667, 0.2546], ["H", 0.8333, 0.5, 0.2546], ["H", 0.0, 0.8333, 0.2546], ["H", 1.0, 0.3333, 0.2546], ["O", 0.5554, 0.5157, 0.7429], ["O", 0.0633, 0.1125, 0.7908], ["O", 0.5289, 0.4834, 0.6859], ["Lu", 0.6814, 0.0089, 0.6584], ["O", 0.7372, 0.8818, 0.7973], ["O", 0.6732, 0.873, 0.9053], ["Zr", 0.9826, 0.7005, 0.6605], ["Lu", 0.8313, 0.011, 0.9346], ["O", 0.5717, 0.9336, 0.8407], ["Zr", 0.0329, 0.165, 0.6572], ["Zr", 0.405, 0.7962, 0.7378], ["O", 0.6673, 0.846, 0.9611], ["Lu", 0.2047, 0.6862, 0.9341], ["Lu", 0.8509, 0.3081, 0.7094], ["O", 0.3948, 0.7505, 0.9097], ["O", 0.0678, 0.4084, 0.6902], ["O", 0.8502, 0.7297, 0.7945], ["Lu", 0.9817, 0.3524, 0.9376], ["Zr", 0.7315, 0.0169, 0.7654], ["Zr", 0.7591, 0.5347, 0.8192], ["O", 0.3348, 0.1282, 0.6311], ["O", 0.5537, 0.0001, 0.7503], ["O", 0.514, 0.7479, 0.7671], ["Lu", 0.0158, 0.7252, 0.7689], ["O", 0.8576, 0.6926, 0.9101], ["Lu", 0.4294, 0.4461, 0.8376], ["O", 0.7385, 0.4222, 0.9016], ["O", 0.1355, 0.9087, 0.7952], ["O", 0.5003, 0.9883, 0.6355], ["O", 0.84, 0.6813, 0.9624], ["O", 0.8245, 0.6536, 0.6304], ["Zr", 0.6305, 0.2778, 0.8731], ["O", 0.8557, 0.2087, 0.7482], ["Lu", 0.7171, 0.5276, 0.7112], ["O", 0.1086, 0.6167, 0.8514], ["O", 0.4175, 0.9062, 0.7022], ["O", 0.5903, 0.5471, 0.7989], ["O", 0.9086, 0.5353, 0.6924], ["O", 0.0856, 0.8782, 0.6817], ["O", 0.9974, 0.5163, 0.6312], ["O", 0.1433, 0.3452, 0.6308], ["O", 0.2611, 0.1984, 0.8959], ["O", 0.2255, 0.3555, 0.8562], ["O", 0.0596, 0.5176, 0.908], ["Zr", 0.2256, 0.0099, 0.8843], ["Zr", 0.2025, 0.0686, 0.7689], ["Lu", 0.5212, 0.9293, 0.8834], ["O", 0.4099, 0.1438, 0.687], ["O", 0.224, 0.274, 0.6804], ["O", 0.5313, 0.5382, 0.9598], ["Zr", 0.698, 0.7125, 0.7663], ["O", 0.5876, 0.403, 0.8487], ["Lu", 0.1787, 0.1838, 0.9378], ["O", 0.3556, 0.2917, 0.8012], ["O", 0.6615, 0.828, 0.6339], ["O", 0.146, 0.3324, 0.9601], ["O", 0.3155, 0.5415, 0.8145], ["O", 0.4325, 0.0728, 0.8797], ["O", 0.038, 0.3823, 0.8], ["O", 0.8063, 0.7103, 0.6828], ["Lu", 0.9648, 0.6056, 0.8825], ["Zr", 0.1547, 0.52, 0.651], ["O", 0.7716, 0.8906, 0.7402], ["O", 0.8499, 0.1601, 0.6345], ["Zr", 0.0057, 0.8295, 0.9373], ["O", 0.3189, 0.1575, 0.9607], ["O", 0.2075, 0.7423, 0.7459], ["O", 0.6795, 0.3759, 0.9607], ["O", 0.766, 0.1514, 0.7994], ["Lu", 0.648, 0.6456, 0.6513], ["O", 0.8403, 0.6892, 0.7404], ["Zr", 0.068, 0.1692, 0.8727], ["O", 0.5645, 0.6637, 0.8493], ["Zr", 0.6922, 0.5244, 0.9356], ["O", 0.0247, 0.0292, 0.6314], ["O", 0.6998, 0.1334, 0.8816], ["O", 0.2695, 0.3017, 0.7492], ["Zr", 0.8622, 0.3552, 0.7803], ["O", 0.3283, 0.6432, 0.6315], ["O", 0.9917, 0.993, 0.9608], ["Lu", 0.3478, 0.4302, 0.7136], ["O", 0.8527, 0.676, 0.8511], ["O", 0.6754, 0.3616, 0.7871], ["O", 0.7688, 0.3253, 0.8419], ["O", 0.0367, 0.528, 0.9631], ["O", 0.9742, 0.2727, 0.8546], ["Zr", 0.505, 0.3531, 0.7709], ["O", 0.3117, 0.6021, 0.7177], ["Lu", 0.9278, 0.8919, 0.709], ["Zr", 0.1107, 0.5891, 0.7137], ["O", 0.0379, 0.982, 0.909], ["O", 0.9292, 0.5489, 0.7985], ["O", 0.6694, 0.3236, 0.7258], ["O", 0.169, 0.6871, 0.6757], ["O", 0.9647, 0.4818, 0.7444], ["Lu", 0.9612, 0.9274, 0.8179], ["O", 0.6776, 0.1367, 0.6918], ["O", 0.5843, 0.5943, 0.9086], ["O", 0.4087, 0.1534, 0.7536], ["O", 0.3575, 0.6747, 0.9619], ["O", 0.8843, 0.0392, 0.6842], ["Zr", 0.1276, 0.4648, 0.8385], ["O", 0.1588, 0.8256, 0.9609], ["O", 0.9988, 0.1948, 0.9115], ["O", 0.1381, 0.8094, 0.9043], ["O", 0.1452, 0.8159, 0.631], ["O", 0.8235, 0.1646, 0.9599], ["O", 0.8751, 0.005, 0.853], ["Lu", 0.7302, 0.7428, 0.8782], ["Zr", 0.519, 0.7018, 0.9342], ["Lu", 0.521, 0.7554, 0.8154], ["O", 0.0837, 0.9412, 0.7409], ["Lu", 0.307, 0.9455, 0.662], ["O", 0.1253, 0.0259, 0.8519], ["Zr", 0.7777, 0.127, 0.8421], ["Lu", 0.4001, 0.2928, 0.6595], ["O", 0.5033, 0.463, 0.629], ["Zr", 0.5167, 0.1193, 0.7177], ["Lu", 0.1926, 0.3333, 0.7867]]}, "definitions": "The barrier for holes is the channel's valence edge less the insulator's, and that for electrons is the insulator's conduction edge less the channel's. By our own rule, the glass's valence edge passes over one filled level for every 20 anions, which in oxides usually puts it 0.2 to 0.7 eV under the highest, and with nitrogen can put it further. Its conduction edge passes over up to as many empty levels that are spread over fewer than ten atoms.", "run_times": ["r²SCAN and HSE06 on the channel's crystal (4 atoms): 11 s on 16 vCPUs (Intel Xeon).", "melt, quench and vibrations of the glass with PET-MAD, 6 runs (99 atoms): 1,345 to 3,132 s each on 4 vCPUs (AMD EPYC, Intel Xeon).", "r²SCAN relaxation of the glass in the DFT code, 6 runs (99 atoms): 239 to 642 s each on 16 vCPUs (AMD EPYC, Intel Xeon).", "levels of the glass in the DFT code, once with HSE06 and twice with dielectric-dependent PBE0, 6 runs (99 atoms): 578 to 1,385 s each on 16 vCPUs (AMD EPYC, Intel Xeon).", "melt and quench of the insulator on the channel with PET-MAD, 10 runs (287 atoms): 1,192 to 1,655 s each on 16 vCPUs (AMD EPYC).", "r²SCAN relaxation of the stack in the DFT code, 10 runs (377 atoms): 521 to 1,500 s each on 16 vCPUs (Intel Xeon)."]}